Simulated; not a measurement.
{"formula": "Ca2MgPt3Ga4", "space_group": "P-4m2", "property": "plasma frequency and Fermi velocity", "method": {"name": "r²SCAN", "program": "The DFT code and BoltzTraP2 26.3.1", "known_error": "In our tests on 28 metals, its plasma frequencies missed the measured ones by 13% in the median and were mostly too high, most of all in the magnets Fe and FeSn, at 1.7 and 2.6 times the measured."}, "notes": ["BoltzTraP2 interpolated the bands from 693 irreducible k-points. The sums over the Fermi surface are at 300 K, without spin–orbit coupling. The plasma frequency is Drude's, unscreened. All electrons are taken to have one mean free path λ, which isn't calculated. Correlations that make electrons heavier are left out."], "values": {"plasma_frequency_eV": 5.0, "rms_fermi_velocity_1e5_m_per_s": 6.23, "resistivity_times_mean_free_path_1e-16_ohm_m2": 12.6, "lowest_plasma_frequency_eV": 3.35, "highest_plasma_frequency_eV": 5.65, "resistivity_times_mean_free_path_along_best_axis_1e-16_ohm_m2": 9.78, "resistivity_times_mean_free_path_along_worst_axis_1e-16_ohm_m2": 29.9}, "structure": {"cell": {"a": 4.158, "c": 11.107}, "sites": [["Ca", "2g", 0, 0.5, 0.2601], ["Mg", "1a", 0, 0, 0], ["Pt", "1b", 0.5, 0.5, 0], ["Pt", "2g", 0, 0.5, 0.6312], ["Ga", "1c", 0.5, 0.5, 0.5], ["Ga", "1d", 0, 0, 0.5], ["Ga", "2g", 0, 0.5, 0.8542]], "relaxed_in": "r²SCAN", "starting_structure": "a calculated one from the Alexandria database"}, "ground_state": {"method": "r²SCAN", "program": "dft", "energy_above_hull_meV_per_atom": 54, "magnetic_order": "none"}, "notes_on_the_results": {"notes": ["The plasma frequency is 5.65 eV in the ab plane and 3.35 along c, with a root mean square of 5.00. On their own k-mesh, these sums have 0.47 states per eV and atom at the Fermi level.", "The resistivity times λ is 9.78 × 10⁻¹⁶ Ω m² in the ab plane and 29.9 along c, with a harmonic mean of 12.6."]}, "run_times": {"this_property": ["r²SCAN single point with band energies (10 atoms, 256 k-points, bands at 50 k-points): 25 s on 4 vCPUs (AMD EPYC).", "r²SCAN single point with band energies, 6 runs (10 atoms, 256 k-points): from 14 s (bands at 115 k-points) to 34 s (bands at 320 k-points) on 16 vCPUs (AMD EPYC), summing to 2.5 min.", "BoltzTraP2, band interpolation and Boltzmann transport, 4 runs (10 atoms, 9 bands): from 5 s (50 irreducible k-points) to 11 s (693 irreducible k-points) on 4 vCPUs (AMD EPYC), summing to 32 s.", "Together these used 43 vCPU-minutes."]}}